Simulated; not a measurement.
{"material": "amorphous Mg₀.₇Zr₀.₃O₁.₃ on 4H-SiC", "family": "amorphous insulators on GaN and silicon carbide", "design": {"channel": "4H-SiC", "host": "Mg", "guest": "Zr", "share": 0.3, "nitrogen": 0}, "what": "one cell of amorphous Mg₀.₇Zr₀.₃O₁.₃", "formula": "Mg35Zr15O65", "method": "Quenched from the melt with the learned potential PET-MAD, which also gave the vibrations, and relaxed with its cell in r²SCAN (our DFT code). The gap with vibrations is from one snapshot, so its difference from the gap at rest is noisy. A gap is at Γ. It passes over one filled level for every 20 anions, and up to as many empty ones that are spread over fewer than ten atoms. The optical permittivity is from r²SCAN in VASP.", "check_against_measurements": {"summary": "Barriers for holes were compared with 18 photoemission values from three groups, mostly of simple oxides on GaN. A change of insulator within one group's values was 0.63 eV off, against 1.03 eV for predicting no change, but among the metal oxides alone it was hardly better than predicting no change. Barriers for electrons failed the same check (1.6 eV off, no better than no change), and oxynitrides, the interface's own dipole and the other properties are unchecked.", "properties": {"barrier for holes": {"bar": "missed, with an error in a change of 0.63 eV, where 0.5 was allowed and predicting no change gives 1.03", "least_change_taken_as_resolved": "0.65 eV"}}, "failed": {"barrier for electrons": "an error in a change of 1.63 eV, against a bar of 0.50 and 1.60 for predicting no change"}}, "known_limit": "Against 12 measured cases on GaN and SiC, ten of this method's conduction edges were within about 0.8 eV, as often high as low. MgO's was about 3 eV too low, and that of an oxide of Al and Ti 1.5 eV too high. So a change in the barrier for electrons between insulators was no better than predicting none.", "caveats": ["By our own rule, a cell is partly crystallised if its cations' strongest Bragg peak is over half a perfect crystal's. Glassy ones have 0.15 to 0.4 of it, and some lie between.", "The hybrid's gaps of these glasses can miss those of real films by about 2 eV either way. Silica's is 9.9 eV against a measured 8.9 (Afanas'ev and Stesmans, 2000), and MgO's barriers on GaN are 2.3 eV for holes and 0.1 for electrons, against a measured 1.2 and 2.8 (Supardan and colleagues, 2019)."], "quench_ps": 14.4, "partly_crystallised": false, "density_g_cm3": 3.952, "optical_permittivity_zz": 3.466, "gap_ev": {"r2scan": 4.272, "hse06": 5.266, "dielectric_dependent_pbe0": 6.368, "dielectric_dependent_pbe0_with_vibrations": 6.002}, "cations": {"Mg": {"anions_around": 4.971, "median_bond_angstrom": 2.058}, "Zr": {"anions_around": 6.2, "median_bond_angstrom": 2.124}}, "largest_force_left_ev_angstrom": 0.022, "structure_from_learned_potential": {"lattice_angstrom": [[11.156, 0.0, 0.0], [0.0, 11.156, 0.0], [0.0, 0.0, 11.156]], "sites_fractional": [["O", 0.1723, 0.1941, 0.4264], ["Mg", 0.3118, 0.8003, 0.4909], ["O", 0.6473, 0.2389, 0.4014], ["O", 0.2476, 0.4974, 0.4629], ["Mg", 0.4648, 0.865, 0.9454], ["O", 0.5373, 0.6322, 0.1624], ["Zr", 0.9634, 0.0298, 0.7698], ["Zr", 0.8076, 0.5418, 0.9282], ["Mg", 0.2392, 0.336, 0.5185], ["Zr", 0.585, 0.6717, 0.7465], ["O", 0.8103, 0.923, 0.7929], ["Mg", 0.4812, 0.6086, 0.9838], ["O", 0.601, 0.7422, 0.9064], ["Mg", 0.9953, 0.0076, 0.1049], ["O", 0.0084, 0.7818, 0.3851], ["Zr", 0.1309, 0.8841, 0.2859], ["Mg", 0.6914, 0.0786, 0.7809], ["Mg", 0.9325, 0.7496, 0.783], ["O", 0.6081, 0.3035, 0.1522], ["Zr", 0.9638, 0.4524, 0.1714], ["O", 0.3012, 0.909, 0.1898], ["O", 0.3417, 0.8379, 0.6696], ["Zr", 0.5259, 0.3129, 0.9806], ["O", 0.1192, 0.3739, 0.0995], ["O", 0.3606, 0.7386, 0.0238], ["Mg", 0.8224, 0.9224, 0.2831], ["O", 0.4418, 0.9608, 0.4672], ["O", 0.9729, 0.5573, 0.4935], ["Mg", 0.9462, 0.7215, 0.0896], ["O", 0.986, 0.082, 0.9469], ["O", 0.813, 0.3869, 0.5988], ["Mg", 0.2265, 0.7204, 0.7289], ["O", 0.5601, 0.2467, 0.8128], ["O", 0.3761, 0.0891, 0.6844], ["O", 0.1769, 0.9556, 0.4591], ["O", 0.3264, 0.2985, 0.2192], ["O", 0.984, 0.0099, 0.3008], ["Mg", 0.1606, 0.255, 0.727], ["Zr", 0.115, 0.6003, 0.3803], ["O", 0.1517, 0.1174, 0.1427], ["Zr", 0.6464, 0.4921, 0.1814], ["Mg", 0.0746, 0.4813, 0.8826], ["Mg", 0.4547, 0.257, 0.6461], ["O", 0.3071, 0.57, 0.2215], ["Mg", 0.0978, 0.5351, 0.6346], ["Mg", 0.7724, 0.8934, 0.5913], ["Zr", 0.6744, 0.4131, 0.4769], ["O", 0.5999, 0.7919, 0.6149], ["O", 0.8466, 0.8834, 0.1137], ["O", 0.9771, 0.541, 0.0054], ["O", 0.7433, 0.8392, 0.4106], ["Mg", 0.391, 0.5402, 0.3795], ["O", 0.4488, 0.7069, 0.3939], ["O", 0.9487, 0.5486, 0.7681], ["Mg", 0.9285, 0.3337, 0.7362], ["Mg", 0.2804, 0.4348, 0.1184], ["O", 0.3073, 0.3346, 0.6921], ["O", 0.6201, 0.4816, 0.9911], ["O", 0.9346, 0.9793, 0.5784], ["O", 0.7121, 0.5519, 0.758], ["Mg", 0.0377, 0.8231, 0.5642], ["Mg", 0.6841, 0.369, 0.7418], ["O", 0.0695, 0.3536, 0.6101], ["Mg", 0.087, 0.223, 0.0117], ["Mg", 0.3109, 0.0833, 0.4776], ["O", 0.5794, 0.9039, 0.0736], ["O", 0.4396, 0.5982, 0.7981], ["O", 0.2332, 0.7449, 0.3362], ["O", 0.3089, 0.9654, 0.9067], ["Zr", 0.0306, 0.0864, 0.468], ["O", 0.894, 0.2609, 0.125], ["Zr", 0.4743, 0.268, 0.3133], ["O", 0.0144, 0.6174, 0.2248], ["Mg", 0.6101, 0.7334, 0.447], ["Mg", 0.2317, 0.8652, 0.0246], ["O", 0.1631, 0.6961, 0.5636], ["Zr", 0.7293, 0.8864, 0.9734], ["Zr", 0.384, 0.7334, 0.2121], ["O", 0.0832, 0.8522, 0.7584], ["O", 0.0654, 0.3078, 0.8588], ["Mg", 0.8411, 0.568, 0.6277], ["O", 0.7985, 0.5608, 0.1208], ["Mg", 0.3307, 0.0886, 0.1494], ["Mg", 0.4273, 0.0907, 0.8604], ["O", 0.4481, 0.1549, 0.0231], ["Mg", 0.9597, 0.3785, 0.4722], ["O", 0.1916, 0.5619, 0.7872], ["Mg", 0.1538, 0.2642, 0.2576], ["O", 0.4792, 0.0982, 0.2618], ["O", 0.8054, 0.3636, 0.8785], ["O", 0.6501, 0.0354, 0.5938], ["O", 0.7901, 0.4126, 0.3022], ["Mg", 0.5965, 0.0701, 0.1219], ["O", 0.5504, 0.9691, 0.8209], ["O", 0.9108, 0.2146, 0.4157], ["Mg", 0.5996, 0.0484, 0.407], ["O", 0.08, 0.8474, 0.1078], ["O", 0.3989, 0.2416, 0.4743], ["O", 0.717, 0.0811, 0.9746], ["O", 0.059, 0.4085, 0.3245], ["Zr", 0.4941, 0.9488, 0.6403], ["O", 0.8492, 0.1677, 0.7579], ["O", 0.7188, 0.0622, 0.2617], ["Mg", 0.3328, 0.4655, 0.7987], ["O", 0.3836, 0.4237, 0.9725], ["O", 0.5382, 0.4502, 0.3421], ["Mg", 0.8429, 0.2042, 0.9542], ["O", 0.1151, 0.0937, 0.6816], ["O", 0.565, 0.3925, 0.6115], ["O", 0.8461, 0.7284, 0.9333], ["Mg", 0.8601, 0.6992, 0.4379], ["O", 0.8759, 0.7449, 0.6159], ["Zr", 0.7957, 0.2237, 0.2783], ["Mg", 0.2348, 0.9708, 0.7418], ["O", 0.715, 0.5929, 0.4799]]}, "structure_after_r2scan": {"lattice_angstrom": [[11.114, -0.099, 0.204], [-0.099, 11.21, -0.012], [0.204, -0.012, 10.996]], "sites_fractional": [["O", 0.1732, 0.1867, 0.4108], ["Mg", 0.3146, 0.8127, 0.4949], ["O", 0.6376, 0.2469, 0.4017], ["O", 0.2504, 0.4943, 0.459], ["Mg", 0.4557, 0.8647, 0.9277], ["O", 0.6145, 0.7027, 0.2301], ["Zr", 0.9708, 0.0342, 0.776], ["Zr", 0.8019, 0.5316, 0.9337], ["Mg", 0.2396, 0.3275, 0.512], ["Zr", 0.5898, 0.6644, 0.7236], ["O", 0.8082, 0.9231, 0.8039], ["Mg", 0.4605, 0.6022, 0.9577], ["O", 0.587, 0.7464, 0.8831], ["Mg", 0.0023, 0.9981, 0.1047], ["O", 0.032, 0.7683, 0.415], ["Zr", 0.1346, 0.844, 0.28], ["Mg", 0.6922, 0.0827, 0.7801], ["Mg", 0.9123, 0.773, 0.7999], ["O", 0.6117, 0.3124, 0.1586], ["Zr", 0.9584, 0.4629, 0.1798], ["O", 0.2998, 0.9007, 0.1861], ["O", 0.3429, 0.843, 0.6787], ["Zr", 0.5556, 0.3213, 0.9776], ["O", 0.1276, 0.3991, 0.0861], ["O", 0.3589, 0.7366, 0.0086], ["Mg", 0.8091, 0.9263, 0.275], ["O", 0.4584, 0.9711, 0.4664], ["O", 0.9717, 0.5475, 0.5153], ["Mg", 0.929, 0.7227, 0.0944], ["O", 0.9802, 0.0825, 0.9557], ["O", 0.8052, 0.3781, 0.602], ["Mg", 0.271, 0.6871, 0.7229], ["O", 0.5626, 0.2358, 0.8061], ["O", 0.386, 0.0871, 0.6978], ["O", 0.1979, 0.9432, 0.4303], ["O", 0.3272, 0.3592, 0.2438], ["O", 0.9892, 0.9791, 0.2887], ["Mg", 0.155, 0.2561, 0.7327], ["Zr", 0.1118, 0.5899, 0.3991], ["O", 0.1555, 0.137, 0.1374], ["Zr", 0.6175, 0.5323, 0.1856], ["Mg", 0.0781, 0.4729, 0.9098], ["Mg", 0.4494, 0.25, 0.6407], ["O", 0.426, 0.577, 0.1606], ["Mg", 0.0908, 0.5211, 0.6538], ["Mg", 0.7798, 0.8907, 0.5871], ["Zr", 0.6696, 0.421, 0.4797], ["O", 0.5981, 0.7963, 0.6046], ["O", 0.8352, 0.883, 0.1064], ["O", 0.9741, 0.5613, 0.0166], ["O", 0.7629, 0.8351, 0.4134], ["Mg", 0.3788, 0.5522, 0.3497], ["O", 0.4324, 0.7266, 0.3838], ["O", 0.9377, 0.5105, 0.7833], ["Mg", 0.9278, 0.3303, 0.7322], ["Mg", 0.2978, 0.4506, 0.1009], ["O", 0.3022, 0.3275, 0.6842], ["O", 0.6057, 0.5149, 0.9987], ["O", 0.9493, 0.9789, 0.5785], ["O", 0.7071, 0.5429, 0.7665], ["Mg", 0.0439, 0.8134, 0.5889], ["Mg", 0.679, 0.3596, 0.737], ["O", 0.0661, 0.3424, 0.6064], ["Mg", 0.0707, 0.2335, 0.0219], ["Mg", 0.3273, 0.076, 0.4115], ["O", 0.5458, 0.8933, 0.0852], ["O", 0.4269, 0.6057, 0.7664], ["O", 0.2278, 0.6861, 0.2794], ["O", 0.3094, 0.9776, 0.9287], ["Zr", 0.035, 0.0704, 0.4411], ["O", 0.8992, 0.2707, 0.1228], ["Zr", 0.4712, 0.2796, 0.3052], ["O", 0.9623, 0.6265, 0.2573], ["Mg", 0.6123, 0.7378, 0.4219], ["Mg", 0.2282, 0.8471, 0.0193], ["O", 0.1771, 0.6905, 0.5736], ["Zr", 0.714, 0.8843, 0.9714], ["Zr", 0.4314, 0.765, 0.1927], ["O", 0.0671, 0.8639, 0.7749], ["O", 0.0486, 0.3055, 0.8645], ["Mg", 0.8406, 0.5622, 0.6397], ["O", 0.787, 0.5164, 0.1247], ["Mg", 0.3193, 0.0738, 0.1134], ["Mg", 0.4392, 0.1033, 0.8648], ["O", 0.4567, 0.1709, 0.0255], ["Mg", 0.9493, 0.367, 0.4693], ["O", 0.1922, 0.5468, 0.7961], ["Mg", 0.1645, 0.2795, 0.2528], ["O", 0.437, 0.1099, 0.2547], ["O", 0.7462, 0.3484, 0.9101], ["O", 0.6622, 0.037, 0.5985], ["O", 0.813, 0.4049, 0.3351], ["Mg", 0.5793, 0.069, 0.1286], ["O", 0.5544, 0.9728, 0.8261], ["O", 0.9121, 0.1944, 0.3972], ["Mg", 0.6118, 0.0685, 0.4272], ["O", 0.0747, 0.8353, 0.1015], ["O", 0.3987, 0.2364, 0.4684], ["O", 0.7076, 0.0727, 0.9878], ["O", 0.0626, 0.4147, 0.324], ["Zr", 0.4976, 0.9532, 0.6428], ["O", 0.8485, 0.1709, 0.7681], ["O", 0.705, 0.0658, 0.2658], ["Mg", 0.3399, 0.4539, 0.7867], ["O", 0.3985, 0.4208, 0.9514], ["O", 0.5376, 0.4651, 0.349], ["Mg", 0.8353, 0.198, 0.959], ["O", 0.127, 0.092, 0.7037], ["O", 0.5561, 0.396, 0.6183], ["O", 0.8195, 0.7181, 0.9419], ["Mg", 0.8676, 0.6915, 0.4325], ["O", 0.875, 0.7398, 0.6327], ["Zr", 0.7875, 0.2343, 0.273], ["Mg", 0.2413, 0.974, 0.7563], ["O", 0.7086, 0.5985, 0.4985]]}, "run_times": ["r²SCAN and HSE06 on the channel's crystal in our DFT code (8 atoms): 8 s on 16 vCPUs (Intel Xeon).", "melt, quench and vibrations of the glass with PET-MAD, 6 runs (115 atoms): 1,404 to 2,401 s each on 4 vCPUs (AMD EPYC, Intel Xeon).", "r²SCAN relaxation of the glass in our DFT code, 6 runs (115 atoms): 132 to 711 s each on 16 vCPUs (AMD EPYC, Intel Xeon).", "levels of the glass in our DFT code, once with HSE06 and twice with dielectric-dependent PBE0, 6 runs (115 atoms): 248 to 459 s each on 16 vCPUs (AMD EPYC, Intel Xeon).", "melt and quench of the insulator on the channel with PET-MAD, 10 runs (288 atoms): 887 to 1,908 s each on 16 vCPUs (AMD EPYC, Intel Xeon).", "r²SCAN relaxation of the stack in our DFT code, 10 runs (384 atoms): 233 to 343 s each on 16 vCPUs (AMD EPYC)."]}